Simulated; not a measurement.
{"formula": "BaPd2SnS4", "space_group": "I-42m", "property": "plasma frequency and Fermi velocity", "method": {"name": "r²SCAN", "program": "The DFT code and BoltzTraP2 26.3.1", "known_error": "In our tests on 28 metals, its plasma frequencies missed the measured ones by 13% in the median and were mostly too high, most of all in the magnets Fe and FeSn, at 1.7 and 2.6 times the measured."}, "notes": ["BoltzTraP2 interpolated the bands from 726 irreducible k-points. The sums over the Fermi surface are at 300 K, without spin–orbit coupling. The plasma frequency is Drude's, unscreened. All electrons are taken to have one mean free path λ, which isn't calculated. Correlations that make electrons heavier are left out."], "values": {"plasma_frequency_eV": 1.73, "rms_fermi_velocity_1e5_m_per_s": 3.57, "resistivity_times_mean_free_path_1e-16_ohm_m2": 61.6, "lowest_plasma_frequency_eV": 1.23, "highest_plasma_frequency_eV": 1.93, "resistivity_times_mean_free_path_along_best_axis_1e-16_ohm_m2": 51.6, "resistivity_times_mean_free_path_along_worst_axis_1e-16_ohm_m2": 101}, "structure": {"cell": {"a": 6.691, "c": 8.183}, "sites": [["Ba", "2a", 0, 0, 0], ["Pd", "4d", 0, 0.5, 0.25], ["Sn", "2b", 0, 0, 0.5], ["S", "8i", 0.2032, 0.2032, 0.311]], "relaxed_in": "r²SCAN", "starting_structure": "a calculated one from the Alexandria database"}, "ground_state": {"method": "r²SCAN", "program": "dft", "energy_above_hull_meV_per_atom": 111, "magnetic_order": "none"}, "notes_on_the_results": {"notes": ["The plasma frequency is 1.93 eV in the ab plane and 1.23 along c, with a root mean square of 1.73. On their own k-mesh, these sums have 0.20 states per eV and atom at the Fermi level.", "The resistivity times λ is 51.6 × 10⁻¹⁶ Ω m² in the ab plane and 101 along c, with a harmonic mean of 61.6."]}, "run_times": {"this_property": ["r²SCAN single point with band energies, 2 runs (8 atoms, 7×7×7 k-mesh): 18 s (bands at 46 k-points) and 30 s (bands at 114 k-points) on 4 vCPUs (AMD EPYC).", "r²SCAN single point with band energies, 5 runs (8 atoms, 7×7×7 k-mesh): from 12 s (bands at 268 k-points) to 20 s (bands at 726 k-points) on 16 vCPUs (AMD EPYC), summing to 89 s.", "BoltzTraP2, band interpolation and Boltzmann transport, 4 runs (8 atoms, 3 bands): from 3 s (46 irreducible k-points) to 5 s (726 irreducible k-points) on 4 vCPUs (Intel Xeon), summing to 14 s.", "Together these used 28 vCPU-minutes."]}}